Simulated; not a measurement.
{"formula": "La4NiRh3", "space_group": "Pmm2", "property": "Bader charges", "method": {"name": "r²SCAN, with Bader's analysis of the density", "program": "our DFT code", "known_error": "In our tests on over 100 crystals, our DFT code's and VASP's mean charges of an element differed by 0.01 e in the median, and by about 0.3 e at most, in perchlorates, where our DFT code's match a calculation with all the electrons."}, "notes": ["A Bader charge is not an oxidation state: in a salt it's usually smaller, and in an alloy it also counts how the atoms share the space.", "Our own script averages the atoms' charges, and gives any maximum of the density on a bond between two like atoms of a non-metal or metalloid to those atoms.", "Electrons between the atoms, as in an electride, count as an atom's unless the density has a maximum there."], "values": {"mean_charges_e": {"La": 1.26, "Ni": -1.0, "Rh": -1.35}, "mean_basin_volumes_Å3": {"La": 22.7, "Ni": 21.1, "Rh": 25.3}}, "structure": {"cell": {"a": 3.978, "b": 4.155, "c": 11.353}, "sites": [["La", "1a", 0, 0, 0], ["La", "1b", 0, 0.5, 0.2723], ["La", "1c", 0.5, 0, 0.4986], ["La", "1d", 0.5, 0.5, 0.7731], ["Ni", "1a", 0, 0, 0.7118], ["Rh", "1b", 0, 0.5, 0.5596], ["Rh", "1c", 0.5, 0, 0.2283], ["Rh", "1d", 0.5, 0.5, 0.0408]], "relaxed_in": "r²SCAN", "starting_structure": "a calculated one from the Alexandria database"}, "ground_state": {"method": "r²SCAN", "program": "our DFT code", "energy_above_hull_meV_per_atom": 20, "magnetic_order": "none"}, "run_times": {"this_property": ["Our DFT code, r²SCAN single point with Bader charges (8 atoms, 486 k-points): 65 s on 4 vCPUs (AMD EPYC)."]}}